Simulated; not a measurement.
{"formula": "CsLiThSe3", "space_group": "Cmcm", "property": "effective masses", "method": {"name": "r²SCAN+rVV10 without spin–orbit coupling or phonons, as the bare bands' conductivity masses, averaged over each edge's carriers at 300 K", "program": "The DFT code and BoltzTraP2 26.3.1", "known_error": "We have no test on the bands of thorium, whose masses depend strongly on the functional."}, "notes": ["A carrier's mass is the harmonic mean over directions.", "The distance to the next band is the least at one k-point, among the states within 0.1 eV of the edge.", "In reality an actinide's 5f bands are much changed by spin–orbit coupling and by correlation, which are left out, so the figures for any edge that is made of them are only a rough guide.", "Coordinates of k are in the reciprocal axes of the conventional cell.", "The remaining notes are on the crystal's structure and ground state.", "The gap in r²SCAN+rVV10 is typically 20 to 30% too narrow, by our tests."], "values": {"electron_mass_mₑ": 0.91, "electron_masses_by_direction_mₑ": {"along a": 0.56, "along c": 1.0, "along b": 1.9}, "electron_density_of_states_mass_mₑ": 1.3, "effective_density_of_conduction_states_at_300_K_per_cm3": 3.7e+19, "conduction_bottom_at": "zone-boundary point k = (0, 1, 0)", "distance_to_the_next_conduction_band_eV": 0.15, "hole_mass_mₑ": 1.7, "hole_masses_by_direction_mₑ": {"along a": 1.4, "along c": 1.9, "along b": 2.0}, "hole_density_of_states_mass_mₑ": 2.6, "effective_density_of_valence_states_at_300_K_per_cm3": 1e+20, "valence_top_at": "near k = (0, 1, 0.17)", "distance_to_the_next_valence_band_eV": 0.0}, "structure": {"cell": {"a": 4.338, "b": 15.314, "c": 11.238}, "sites": [["Cs", "4c", 0, 0.2604, 0.25], ["Li", "4c", 0, 0.5408, 0.25], ["Th", "4a", 0, 0, 0], ["Se", "4c", 0, 0.9507, 0.25], ["Se", "8f", 0, 0.3785, 0.5521]], "relaxed_in": "r²SCAN+rVV10", "starting_structure": "a calculated one from the Alexandria database"}, "ground_state": {"method": "r²SCAN+rVV10", "program": "dft", "energy_above_hull_meV_per_atom": 0, "magnetic_order": "none"}, "run_times": {"this_property": ["r²SCAN+rVV10 single point with band energies, 6 runs (12 atoms, 24 k-points): from 10 s (bands at 34 k-points) to 33 s (bands at 320 k-points) on 16 vCPUs (Intel Xeon), summing to 2.3 min.", "r²SCAN+rVV10 single point with band energies (12 atoms, 24 k-points, bands at 1 k-point): 12 s on 4 vCPUs (Intel Xeon).", "BoltzTraP2, band interpolation and Boltzmann transport (12 atoms, 8 bands, 560 irreducible k-points): 15 s on 4 vCPUs (Intel Xeon).", "Together these used 38 vCPU-minutes."]}}